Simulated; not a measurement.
{"formula": "ReO2", "space_group": "P2_1/c", "property": "plasma frequency and Fermi velocity", "method": {"name": "r²SCAN", "program": "The DFT code and BoltzTraP2 26.3.1", "known_error": "In our tests on 28 metals, its plasma frequencies missed the measured ones by 13% in the median and were mostly too high, most of all in the magnets Fe and FeSn, at 1.7 and 2.6 times the measured."}, "notes": ["BoltzTraP2 interpolated the bands from 585 irreducible k-points. The sums over the Fermi surface are at 300 K, without spin–orbit coupling. The plasma frequency is Drude's, unscreened. All electrons are taken to have one mean free path λ, which isn't calculated. Correlations that make electrons heavier are left out.", "These are the figures of the magnetic order that is given, and can change much with that order.", "The remaining notes are on the crystal's structure and ground state.", "Without a U, r²SCAN can turn an insulating oxide or halide with moments into a metal.", "The magnetic orders were compared without spin–orbit coupling, which is strong on Re, and can change which is lowest.", "r²SCAN can give a metal moments that are too large, or that the real one lacks, and can choose the wrong order."], "caution": "Some of these results are doubtful; see the notes after them.", "values": {"plasma_frequency_eV": 0.44, "rms_fermi_velocity_1e5_m_per_s": 1.08, "resistivity_times_mean_free_path_1e-16_ohm_m2": 292, "lowest_plasma_frequency_eV": 0.4, "highest_plasma_frequency_eV": 0.48, "resistivity_times_mean_free_path_along_best_axis_1e-16_ohm_m2": 250, "resistivity_times_mean_free_path_along_worst_axis_1e-16_ohm_m2": 335}, "structure": {"cell": {"a": 5.503, "b": 4.882, "c": 5.571, "beta": 119.62}, "sites": [["Re", "4e", 0.2324, 0.0071, 0.2149], ["O", "4e", 0.1197, 0.6995, 0.37], ["O", "4e", 0.3887, 0.1818, 0.5941]], "relaxed_in": "r²SCAN", "starting_structure": "a calculated one from the Materials Project"}, "ground_state": {"method": "r²SCAN", "program": "dft", "energy_above_hull_meV_per_atom": 86, "magnetic_order": "antiferromagnetic"}, "notes_on_the_results": {"notes": ["The plasma frequency is 0.48 eV along b, 0.44 at 10° from the normal to the ab plane and 0.40 at 10° from a, with a root mean square of 0.44. On their own k-mesh, these sums have 0.069 states per eV and atom at the Fermi level.", "The resistivity times λ is 250 × 10⁻¹⁶ Ω m² along b, 303 at 11° from c and 335 at 11° from the normal to the bc plane, with a harmonic mean of 292.", "In this method it has few carriers, whose number rests on a slight overlap of the bands, so these figures are only rough.", "The remaining notes are on the crystal's structure and ground state.", "The crystal lies 86 meV per atom above another structure of this formula, a measured one (COD 9009092) in space group Pbcn.", "Spin–orbit coupling takes the ground state's density of states at the Fermi level from 0.09 to 0.13 per eV per atom."]}, "run_times": {"this_property": ["r²SCAN single point with band energies, 5 runs (24 atoms, 336 k-points, spin-polarised): from 39 s (bands at 87 k-points) to 90 s (bands at 320 k-points) on 16 vCPUs (AMD EPYC), summing to 5.1 min.", "BoltzTraP2, band interpolation and Boltzmann transport, 3 runs (24 atoms, 12 bands): from 3 s (87 irreducible k-points) to 5 s (585 irreducible k-points) on 4 vCPUs (AMD EPYC), summing to 11 s.", "Together these used 82 vCPU-minutes."]}}